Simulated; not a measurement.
{"formula": "Na2Ti2As2O", "space_group": "I4/mmm", "property": "sound speeds, the Debye temperature, and rough estimates of the thermal conductivity", "method": {"name": "Christoffel's equation for sound, starting from the crystal as relaxed in MS2", "program": "VASP 6.6.1", "in_general": "The elastic constants, from strained cells in the ground state's own method, give the speeds and the Debye temperature. Cahill's model gives the conductivity of a glass, and Slack's formula a rough one for the crystal, with no scattering calculated and the anharmonicity guessed from Poisson's ratio. In our test on 51 measured crystals, with r²SCAN's elastic constants, Slack's was typically off by a factor of 2.6, either way. The ground state's own program gives the stresses. Our own scripts fit the elastic constants to them, and apply the published formulas."}, "structure": {"cell": {"a": 4.055, "c": 15.167}, "sites": [["Na", "4e", 0, 0, 0.1816], ["Ti", "4c", 0, 0.5, 0], ["As", "4e", 0, 0, 0.3819], ["O", "2a", 0, 0, 0]], "relaxed_in": "MS2", "starting_structure": "a calculated one from the Materials Project"}, "values": {"longitudinal_sound_speed_of_a_polycrystal_in_km/s": null, "shear_sound_speed_of_a_polycrystal_in_km/s": null, "Debye_mean_of_the_sound_speeds_in_km/s": null, "highest_sound_speed_in_any_direction_in_km/s": null, "lowest_sound_speed_in_any_direction_in_km/s": null, "acoustic_impedance_of_a_polycrystal_in_MRayl": null, "Debye_temperature_from_the_elastic_constants_in_K": null, "least_lattice_thermal_conductivity_at_300_K_by_Cahill's_model_in_W/(m_K)": null, "lattice_thermal_conductivity_at_300_K_by_Slack's_formula_in_W/(m_K)": null}, "notes_on_the_results": {"notes": ["Sound, from the elastic constants by VASP's MS2: not settled, since a strained cell's calculation failed."]}, "run_times": {"this_calculation": ["The learned potential PET-OMat, finite-difference Hessian to precondition DFT's relaxation, 8 runs (28 atoms): 7 to 12 s each on 4 vCPUs (AMD EPYC), summing to 82 s.", "VASP, MS2 relaxation in a fixed cell for the elastic constants, 7 runs (28 atoms, 6×6×6 k-mesh, spin-polarised): from 3.4 h (7 steps) to 8.4 h (10 steps) on 32 vCPUs, summing to 36 h.", "VASP, MS2 relaxation in a fixed cell for the elastic constants, unfinished (28 atoms, 6×6×6 k-mesh, spin-polarised): 10 h on 32 vCPUs (AMD EPYC).", "Together these used 1483 vCPU-hours."]}}